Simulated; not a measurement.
{"material": "amorphous SiO₂/largely crystalline HfO₂ with an oxide layer of 50% Sn and 50% Te", "family": "dipole layers between amorphous silica and largely crystalline hafnia", "design": {"dopant": "Sn", "codopant": "Te", "share": 50}, "added_cations_1e14_per_cm2": {"Sn": 3.63, "Te": 3.63}, "method": "Learned potentials made this structure. NEP89 quenched the two films, and PET-MAD relaxed them, and then, with every mass set to 25 u, melted the middle of the stack at 5000 K, held it at 3200 K for 4.5 ps, cooled it to 1400 K in 9 ps and then to 100 K, and relaxed it. r²SCAN at 500 eV (PAW, Γ point, dipole correction) then relaxed it for up to 12 steps, towards 0.12 eV/Å. Atoms tagged 0 stayed where the potentials put them, and those tagged 2 moved as one body. The undoped stacks' and crystalline oxides' values were calculated beforehand in the DFT code, with the same PAW files. A threshold shift is the vacuum step of a blank, which is the same stack with a layer of HfO₂, less this stack's.", "check_against_measurements": "This method missed its check: for six elements, differences between mean shifts were 0.32 V off, where 0.25 was allowed and predicting no change gives 0.44. That supports a large change's direction, and not its size. The other quantities are unchecked. No measured shift was compared for Sn. No measured shift was compared for Te.", "limits": "There is no silicon channel, gate metal or fixed charge, and the layer was put at the interface by hand. The potentials have no explicit long-range electrostatics. PET-MAD's energies favour large dipoles more than r²SCAN's do, so it probably exaggerates differences between layers. The slab's free faces can set its gap. The melt's height is fixed by an assumed volume for each oxide, which the added thickness mostly repeats.", "note": "This is one small glass. Its step scatters from glass to glass by 0.6 to 1.2 V, depending on the layer, so only the mean of many is a prediction. A state's shares are as the DFT code divides it among the atoms, and another division would give other shares.", "zero_of_the_shifts": "The blank only adds HfO₂ to HfO₂, which should shift nothing, yet its vacuum step lies 0.26 ± 0.05 V from that of the stack with no layer, for an unknown cause. So the zero of these shifts is unsure by about that much, and those from the blank were mostly more negative than the measured ones.", "threshold_shift_of_all_cells_V": {"mean": -0.39, "standard_error": 0.078, "cells": 126, "mean_from_the_stack_with_no_layer": -0.134}, "r2SCAN": {"vacuum_step_hafnia_less_silica_eV": -1.366, "slab_gap_eV": 3.265, "highest_filled_state_shares": {"O": 0.96, "Si": 0.0, "Hf": 0.03, "Sn": 0.01, "Te": 0.0}, "lowest_empty_state_shares": {"O": 0.53, "Si": 0.02, "Hf": 0.05, "Sn": 0.28, "Te": 0.13}, "threshold_shift_V": -0.135, "largest_force_left_eV_per_angstrom": 0.081, "dopants": {"Sn": {"effective_coordination_number": 4.82, "oxygen_bond_angstrom": 2.03, "share_of_its_oxygens_on_Si": 0.39, "share_of_its_oxygens_on_Hf": 0.5}, "Te": {"effective_coordination_number": 3.02, "oxygen_bond_angstrom": 1.912, "share_of_its_oxygens_on_Si": 0.25, "share_of_its_oxygens_on_Hf": 0.5}}, "Si_O_Si_bridges": 43, "oxygens_on_one_Si": 10, "O_O_bonds": 0}, "structure_from_the_learned_potentials": {"cell_angstrom": [10.5, 10.5, 30.0], "elements": "O Si O O O O Si O O O Si O O O Si O O Si O Si O Si O O O Si O Si Si O Si Si O O O O Si O O O O O Si O O O O O Si Si Si Si O O O O O O O O Si O O Si Si Si O O Si O Si O O Hf O Hf Hf Hf Hf O Hf O Hf Hf O O Hf O Hf O Hf O Hf O O Hf O O O Hf O Hf O O O O O O O O O O Hf O O O O O O O O O O O Hf Hf Hf O Hf O O Hf O O O O Hf O Hf O Hf O O O Sn Sn O Sn Te O O O O O O O O O O O O Te O Te Sn O Te O", "tags": "010100001001101001000101011101000010001111011110110101011011111010010011112211221221121212112222111112212221122121222111122212211112121112222121111111111111111111111111", "positions_angstrom": [[2.121, 7.28, 5.428], [6.545, 8.948, 10.087], [10.264, 1.556, 8.163], [5.229, 4.539, 15.867], [2.691, 8.242, 7.917], [8.355, 8.876, 6.982], [4.831, 10.38, 6.311], [0.05, 10.174, 6.202], [1.112, 7.891, 15.411], [6.27, 8.581, 8.55], [0.687, 0.964, 6.939], [3.446, 10.118, 12.395], [1.329, 2.669, 10.229], [10.127, 7.461, 5.799], [2.282, 6.544, 11.186], [0.096, 8.623, 8.214], [5.405, 4.219, 6.577], [4.92, 5.358, 10.351], [1.073, 3.748, 7.767], [0.381, 2.865, 8.922], [3.674, 9.359, 5.733], [8.715, 3.582, 10.701], [3.021, 3.514, 5.904], [1.357, 7.351, 10.119], [0.8, 4.905, 5.444], [4.69, 2.745, 12.117], [3.035, 7.602, 12.192], [5.984, 3.914, 14.628], [0.868, 6.426, 6.011], [4.883, 3.854, 10.971], [1.425, 3.586, 6.192], [3.498, 0.993, 8.534], [4.831, 1.484, 5.837], [4.603, 10.494, 7.904], [7.075, 10.435, 10.355], [6.742, 6.724, 6.82], [9.913, 8.779, 6.752], [4.023, 2.496, 8.136], [3.195, 0.612, 10.05], [3.105, 2.251, 12.083], [8.084, 1.246, 12.626], [7.674, 4.769, 10.986], [6.857, 8.356, 7.064], [6.868, 8.124, 15.446], [7.544, 9.065, 13.03], [9.646, 3.819, 9.412], [5.76, 6.21, 11.48], [1.055, 6.288, 7.63], [6.472, 9.148, 14.241], [7.119, 5.635, 12.219], [1.317, 7.613, 8.52], [8.453, 8.139, 12.087], [0.813, 2.128, 5.789], [1.191, 3.06, 13.947], [2.126, 0.716, 7.681], [5.6, 1.493, 11.723], [5.058, 8.595, 13.644], [6.137, 9.443, 6.068], [1.093, 0.544, 11.973], [3.402, 5.85, 10.289], [4.235, 8.712, 12.25], [9.628, 3.452, 12.024], [8.313, 6.64, 12.658], [5.452, 5.758, 7.191], [7.158, 1.216, 11.319], [3.242, 7.932, 6.399], [4.287, 6.706, 6.584], [5.162, 8.741, 10.931], [4.372, 2.923, 6.593], [5.309, 5.519, 8.797], [2.676, 0.745, 11.555], [7.811, 8.055, 10.605], [4.279, 4.375, 21.028], [7.704, 5.8, 19.03], [2.549, 3.367, 22.551], [4.3, 4.781, 23.037], [4.158, 0.414, 19.138], [9.515, 2.972, 20.477], [4.299, 10.028, 23.051], [6.054, 5.893, 22.757], [6.093, 8.511, 20.406], [9.548, 3.363, 22.555], [0.799, 4.778, 23.037], [2.73, 8.282, 20.5], [6.54, 0.176, 14.726], [2.549, 0.641, 22.755], [9.541, 8.285, 20.446], [4.298, 8.654, 24.522], [0.803, 0.474, 19.339], [7.795, 3.405, 24.51], [1.292, 2.203, 15.681], [4.447, 7.395, 20.119], [9.55, 2.112, 24.139], [2.548, 8.615, 22.567], [4.296, 3.409, 24.508], [0.8, 10.026, 23.051], [4.578, 2.025, 20.231], [7.647, 7.24, 20.626], [2.551, 4.553, 18.922], [0.634, 5.523, 19.015], [2.542, 9.532, 18.897], [7.801, 4.779, 23.041], [0.799, 6.213, 24.568], [7.911, 9.76, 20.88], [4.3, 0.97, 24.567], [6.046, 3.368, 22.553], [6.047, 8.616, 22.567], [6.947, 7.684, 18.23], [7.749, 4.578, 20.772], [0.8, 0.968, 24.569], [0.802, 3.407, 24.508], [1.129, 0.497, 17.146], [2.55, 7.36, 24.146], [1.122, 7.146, 20.141], [7.805, 6.212, 24.571], [9.549, 0.636, 22.76], [6.051, 0.641, 22.757], [2.478, 1.654, 19.09], [9.919, 0.049, 14.408], [7.12, 2.218, 18.126], [6.034, 10.114, 19.106], [9.551, 5.891, 22.753], [9.548, 8.612, 22.566], [4.299, 6.214, 24.566], [6.017, 3.378, 20.393], [7.798, 10.026, 23.053], [6.05, 2.116, 24.138], [0.584, 5.538, 16.96], [2.608, 3.178, 20.454], [7.712, 1.986, 20.614], [0.746, 4.467, 20.81], [2.55, 2.117, 24.137], [9.451, 4.195, 18.809], [2.548, 5.893, 22.752], [2.639, 3.331, 16.492], [5.672, 4.634, 18.753], [7.924, 0.519, 19.086], [7.8, 0.967, 24.572], [9.551, 7.359, 24.146], [0.8, 8.654, 24.522], [6.051, 7.362, 24.148], [0.8, 9.648, 20.936], [7.795, 8.653, 24.524], [4.221, 9.823, 20.944], [8.222, 1.236, 14.588], [1.077, 3.488, 12.059], [6.716, 4.948, 13.612], [4.012, 4.586, 17.443], [1.731, 6.145, 15.594], [3.214, 6.362, 16.803], [7.867, 5.267, 17.068], [9.482, 6.774, 19.007], [9.601, 9.578, 18.958], [2.221, 0.527, 14.887], [9.575, 2.29, 15.884], [4.93, 3.152, 13.645], [7.771, 2.328, 10.336], [7.184, 2.918, 15.19], [0.766, 1.942, 20.813], [9.969, 8.724, 12.142], [1.51, 5.425, 12.049], [8.136, 8.359, 16.887], [7.906, 10.214, 17.042], [2.586, 9.912, 16.478], [8.293, 3.368, 17.05], [4.056, 0.418, 17.084], [0.674, 9.656, 13.351], [9.679, 1.616, 18.886]]}, "structure_after_r2SCAN": {"cell_angstrom": [10.5, 10.5, 30.0], "elements": "O Si O O O O Si O O O Si O O O Si O O Si O Si O Si O O O Si O Si Si O Si Si O O O O Si O O O O O Si O O O O O Si Si Si Si O O O O O O O O Si O O Si Si Si O O Si O Si O O Hf O Hf Hf Hf Hf O Hf O Hf Hf O O Hf O Hf O Hf O Hf O O Hf O O O Hf O Hf O O O O O O O O O O Hf O O O O O O O O O O O Hf Hf Hf O Hf O O Hf O O O O Hf O Hf O Hf O O O Sn Sn O Sn Te O O O O O O O O O O O O Te O Te Sn O Te O", "tags": "010100001001101001000101011101000010001111011110110101011011111010010011112211221221121212112222111112212221122121222111122212211112121112222121111111111111111111111111", "positions_angstrom": [[2.121, 7.28, 5.428], [6.525, 8.941, 10.085], [10.264, 1.556, 8.163], [5.211, 4.662, 15.677], [2.691, 8.242, 7.917], [8.355, 8.876, 6.982], [4.831, 10.38, 6.311], [0.05, 10.174, 6.202], [0.959, 7.819, 15.287], [6.27, 8.581, 8.55], [0.687, 0.964, 6.939], [3.354, 10.034, 12.345], [1.33, 2.674, 10.215], [10.127, 7.461, 5.799], [2.25, 6.487, 11.149], [0.096, 8.623, 8.214], [5.405, 4.219, 6.577], [4.881, 5.287, 10.332], [1.073, 3.748, 7.767], [0.381, 2.865, 8.922], [3.674, 9.359, 5.733], [8.664, 3.587, 10.654], [3.021, 3.514, 5.904], [1.357, 7.352, 10.109], [0.8, 4.905, 5.444], [4.64, 2.681, 12.082], [3.018, 7.511, 12.158], [5.954, 3.856, 14.531], [0.868, 6.426, 6.011], [4.869, 3.77, 10.92], [1.425, 3.586, 6.192], [3.498, 0.993, 8.534], [4.831, 1.484, 5.837], [4.603, 10.494, 7.904], [7.086, 10.414, 10.381], [6.742, 6.724, 6.82], [9.913, 8.779, 6.752], [4.023, 2.496, 8.136], [3.18, 0.599, 10.038], [3.053, 2.197, 12.069], [8.034, 1.255, 12.684], [7.698, 4.854, 10.846], [6.857, 8.356, 7.064], [6.915, 8.142, 15.335], [7.447, 9.067, 12.924], [9.617, 3.783, 9.376], [5.691, 6.13, 11.49], [1.055, 6.288, 7.63], [6.377, 9.105, 14.144], [7.102, 5.585, 12.148], [1.317, 7.613, 8.52], [8.383, 8.105, 12.046], [0.813, 2.128, 5.789], [1.131, 3.106, 13.892], [2.126, 0.716, 7.681], [5.552, 1.419, 11.729], [4.978, 8.487, 13.598], [6.137, 9.443, 6.068], [1.021, 0.517, 11.901], [3.345, 5.738, 10.265], [4.179, 8.649, 12.198], [9.564, 3.463, 11.983], [8.225, 6.632, 12.672], [5.452, 5.758, 7.191], [7.129, 1.194, 11.363], [3.242, 7.932, 6.399], [4.287, 6.706, 6.584], [5.128, 8.713, 10.898], [4.372, 2.923, 6.593], [5.309, 5.519, 8.797], [2.618, 0.704, 11.531], [7.759, 7.992, 10.564], [4.239, 4.296, 20.727], [7.583, 5.806, 18.754], [2.49, 3.29, 22.251], [4.241, 4.704, 22.737], [4.093, 0.362, 18.831], [9.488, 2.905, 20.207], [4.24, 9.952, 22.75], [5.995, 5.816, 22.457], [6.034, 8.488, 20.112], [9.489, 3.286, 22.255], [0.74, 4.702, 22.737], [2.684, 8.213, 20.193], [6.323, 0.139, 14.579], [2.49, 0.564, 22.454], [9.467, 8.203, 20.16], [4.239, 8.578, 24.222], [0.747, 0.409, 19.061], [7.737, 3.329, 24.21], [1.244, 2.219, 15.586], [4.407, 7.358, 19.784], [9.491, 2.036, 23.839], [2.49, 8.538, 22.267], [4.237, 3.332, 24.208], [0.742, 9.95, 22.75], [4.545, 1.994, 19.856], [7.556, 7.187, 20.376], [2.509, 4.521, 18.678], [0.584, 5.451, 18.732], [2.48, 9.467, 18.597], [7.742, 4.702, 22.74], [0.74, 6.136, 24.268], [7.848, 9.704, 20.586], [4.241, 0.893, 24.267], [5.988, 3.292, 22.253], [5.988, 8.54, 22.267], [7.024, 7.787, 17.986], [7.723, 4.515, 20.443], [0.741, 0.892, 24.269], [0.743, 3.331, 24.208], [1.06, 0.417, 16.906], [2.491, 7.283, 23.846], [1.092, 7.081, 19.833], [7.746, 6.136, 24.271], [9.49, 0.559, 22.459], [5.993, 0.564, 22.457], [2.409, 1.582, 18.822], [9.806, -0.088, 14.33], [7.033, 2.331, 18.049], [5.978, 10.096, 18.787], [9.492, 5.814, 22.453], [9.489, 8.536, 22.266], [4.241, 6.137, 24.266], [6.0, 3.321, 20.08], [7.739, 9.95, 22.752], [5.991, 2.04, 23.838], [0.529, 5.383, 16.658], [2.582, 3.123, 20.165], [7.684, 1.9, 20.428], [0.678, 4.402, 20.524], [2.492, 2.041, 23.836], [9.484, 4.075, 18.498], [2.489, 5.816, 22.452], [2.673, 3.298, 16.317], [5.63, 4.704, 18.513], [7.822, 0.53, 18.875], [7.741, 0.891, 24.272], [9.492, 7.282, 23.846], [0.741, 8.578, 24.222], [5.992, 7.285, 23.848], [0.698, 9.566, 20.616], [7.736, 8.576, 24.224], [4.17, 9.771, 20.635], [8.093, 1.072, 14.664], [1.004, 3.481, 12.015], [6.806, 4.728, 13.467], [3.971, 4.637, 17.218], [1.664, 6.11, 15.35], [3.082, 6.375, 16.622], [7.841, 5.282, 16.83], [9.426, 6.676, 18.778], [9.439, 9.447, 18.602], [2.13, 0.563, 14.681], [9.528, 2.27, 15.763], [4.842, 3.129, 13.601], [7.687, 2.342, 10.382], [7.053, 2.809, 15.193], [0.722, 1.866, 20.537], [9.899, 8.681, 12.063], [1.414, 5.413, 11.999], [8.248, 8.476, 16.691], [7.973, 10.382, 16.676], [2.526, 9.883, 16.19], [8.261, 3.386, 16.877], [3.989, 0.377, 16.79], [0.588, 9.619, 13.256], [9.606, 1.51, 18.654]]}, "run_times": ["melt and quench of 2 cells with the learned potential PET-MAD, 64 runs (168 atoms): 2,907 to 5,144 s each on 4 vCPUs (AMD EPYC).", "r²SCAN relaxation, 128 runs (168 atoms): 144 to 926 s each on 16 vCPUs (AMD EPYC, Intel Xeon).", "HSE06 single point, 4 runs (168 atoms): 432 to 620 s each on 16 vCPUs (AMD EPYC)."]}